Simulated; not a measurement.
{"material": "amorphous SiO₂/largely crystalline HfO₂ with an oxide layer of 50% Be and 50% V, at 10.9×10¹⁴ cations/cm²", "family": "thinner and thicker dipole layers between amorphous silica and largely crystalline hafnia", "design": {"dopant": "V", "codopant": "Be", "share": 50, "cations": 12}, "added_cations_1e14_per_cm2": {"Be": 5.44, "V": 5.44}, "method": "Learned potentials made this structure. NEP89 quenched the two films, and PET-MAD relaxed them, and then, with every mass set to 25 u, melted the middle of the stack at 5000 K, held it at 3200 K for 4.5 ps, cooled it to 1400 K in 9 ps and then to 100 K, and relaxed it. r²SCAN at 500 eV (PAW, Γ point, dipole correction) then relaxed it for up to 12 steps, towards 0.12 eV/Å. Atoms tagged 0 stayed where the potentials put them, and those tagged 2 moved as one body. The undoped stacks' and crystalline oxides' values were calculated beforehand in the DFT code, with the same PAW files. A threshold shift is the vacuum step of a blank, which is the same stack with a layer of HfO₂, less this stack's. The blank's layer has as many cations as this one. What HSE06 adds to the blank is taken from a blank with eight. No cell was tested for whether bonds still join the silica to the hafnia.", "check_against_measurements": "At this dose the method failed its check. With La, Al and Y, mean shifts from the blank were 0.37 V off, where predicting no shift gives 0.29, though the three came out in the measured order. From the stack with no layer, which wasn't the check's zero, they were 0.20 V off. The measured values were interpolated or scaled from other doses, and the other elements and quantities are unchecked at this one. No measured shift was compared for Be. No measured shift was compared for V.", "limits": "There is no silicon channel, gate metal or fixed charge, and the layer was put at the interface by hand. The potentials have no explicit long-range electrostatics. PET-MAD's energies favour large dipoles more than r²SCAN's do, so it probably exaggerates differences between layers. The slab's free faces can set its gap. The melt's height is fixed by an assumed volume for each oxide, which the added thickness mostly repeats.", "note": "This is one small glass. Its step scatters from glass to glass by 0.6 to 1.2 V, depending on the layer, so only the mean of many is a prediction. A state's shares are as the DFT code divides it among the atoms, and another division would give other shares.", "zero_of_the_shifts": "The blank only adds HfO₂ to HfO₂, which should shift nothing, yet its vacuum step lies 0.41 ± 0.05 V from that of the stack with no layer, for an unknown cause. So the zero of these shifts is unsure by about that much, and those from the blank were mostly more negative than the measured ones. This layer's mean shift is negative from the blank and positive from the stack with no layer, so the calculation doesn't show which way it moves a threshold.", "threshold_shift_of_all_cells_V": {"mean": -0.042, "standard_error": 0.078, "cells": 124, "mean_from_the_stack_with_no_layer": 0.357}, "r2SCAN": {"vacuum_step_hafnia_less_silica_eV": -1.231, "slab_gap_eV": 1.376, "highest_filled_state_shares": {"O": 0.9, "Si": 0.0, "Hf": 0.0, "V": 0.02, "Be": 0.08}, "lowest_empty_state_shares": {"O": 0.26, "Si": 0.01, "Hf": 0.0, "V": 0.72, "Be": 0.01}, "threshold_shift_V": -0.178, "largest_force_left_eV_per_angstrom": 0.079, "dopants": {"Be": {"effective_coordination_number": 3.24, "oxygen_bond_angstrom": 1.585, "share_of_its_oxygens_on_Si": 0.25, "share_of_its_oxygens_on_Hf": 0.65}, "V": {"effective_coordination_number": 3.88, "oxygen_bond_angstrom": 1.704, "share_of_its_oxygens_on_Si": 0.29, "share_of_its_oxygens_on_Hf": 0.48}}, "Si_O_Si_bridges": 41, "oxygens_on_one_Si": 14, "O_O_bonds": 0}, "structure_from_the_learned_potentials": {"cell_angstrom": [10.5, 10.5, 30.0], "elements": "O O Si O O O O O O O Si O O O Si Si O O Si Si O O Si Si O O Si O Si Si O Si Si Si Si Si O Si Si O Si O Si O O O O O Si O O O O O O Si O O O O O O O Si O O Si O O O O O Hf O O Hf O O O O O Hf Hf Hf O Hf O O O O Hf O O O Hf O O Hf Hf O O O O O O O Hf O O O Hf Hf Hf O O O O O O O O Hf O O O Hf Hf Hf O Hf O Hf O O Hf O O O O Hf Hf Hf O O O O O V O O O Be Be O O Be O O O V O O Be Be O O Be O V O O V V O V O O", "tags": "010111010010110100001001011111000111000000000101000011110111110111111000211212212211112222212211112211211212211121122121221121121222211211221221111111111111111111111111111111111", "positions_angstrom": [[8.918, 8.432, 8.373], [6.022, 3.164, 13.442], [9.775, 1.052, 7.139], [8.148, 10.246, 10.099], [8.766, 7.53, 10.788], [5.823, 0.393, 11.049], [4.837, 8.443, 7.971], [6.873, 6.684, 12.231], [6.283, 1.078, 8.587], [0.777, 1.049, 6.552], [6.02, 2.946, 17.219], [5.702, 6.305, 5.542], [0.405, 0.293, 11.02], [4.678, 6.366, 9.887], [7.134, 6.383, 6.415], [0.528, 10.496, 12.607], [3.78, 4.45, 5.288], [2.109, 9.531, 5.427], [1.842, 8.138, 6.268], [5.511, 2.351, 7.941], [6.216, 7.896, 14.505], [2.535, 3.349, 7.241], [4.111, 5.93, 5.938], [8.713, 3.489, 10.43], [6.579, 3.515, 7.718], [10.122, 1.147, 13.378], [0.346, 1.514, 9.984], [9.178, 6.199, 13.329], [6.216, 6.52, 13.658], [8.042, 8.646, 9.783], [4.159, 5.885, 7.562], [8.142, 3.76, 7.44], [2.794, 3.078, 8.81], [10.106, 2.391, 14.387], [8.721, 5.042, 14.424], [8.41, 6.34, 11.831], [8.94, 2.442, 6.84], [2.239, 0.499, 6.125], [9.228, 8.556, 6.782], [8.087, 7.658, 6.013], [5.133, 6.892, 8.405], [8.111, 5.044, 6.415], [3.501, 2.99, 5.977], [4.367, 2.756, 9.01], [4.866, 2.257, 6.467], [10.155, 2.807, 10.697], [2.849, 6.98, 5.619], [2.074, 5.565, 14.244], [3.508, 9.333, 8.3], [3.264, 0.193, 7.406], [6.653, 6.576, 7.957], [2.259, 8.384, 7.837], [6.376, 8.506, 10.074], [7.04, 5.322, 14.499], [8.977, 3.5, 13.973], [5.144, 9.431, 10.802], [0.204, 7.961, 6.325], [2.607, 4.512, 9.582], [7.58, 2.336, 10.58], [2.718, 6.258, 11.545], [4.505, 8.937, 12.179], [2.095, 10.412, 12.908], [8.663, 4.085, 8.951], [7.0, 0.914, 10.074], [3.805, 9.662, 9.844], [8.512, 4.818, 11.325], [3.67, 5.253, 10.558], [1.805, 1.968, 9.436], [10.196, 9.092, 12.984], [9.102, 10.183, 6.53], [2.8, 1.732, 5.194], [9.939, 0.973, 8.759], [10.335, 8.033, 24.379], [7.132, 10.12, 18.988], [5.284, 2.748, 20.86], [6.834, 2.786, 24.381], [1.818, 5.41, 21.174], [1.588, 4.079, 24.753], [3.335, 1.31, 22.992], [5.044, 5.32, 21.131], [10.333, 9.285, 22.795], [3.335, 2.784, 24.379], [3.355, 3.193, 20.725], [0.273, 8.448, 20.82], [8.356, 0.029, 21.218], [8.925, 4.154, 17.646], [8.585, 1.64, 24.806], [3.335, 6.561, 22.994], [6.836, 6.56, 22.993], [8.583, 9.329, 24.753], [8.585, 5.448, 23.281], [7.943, 5.298, 18.818], [10.336, 6.563, 22.99], [1.584, 1.638, 24.804], [8.339, 8.682, 17.952], [5.623, 3.909, 18.485], [3.008, 1.375, 19.92], [0.081, 4.523, 20.662], [3.335, 8.034, 24.381], [5.084, 1.638, 24.805], [10.15, 6.62, 20.244], [5.259, 1.513, 17.28], [10.334, 1.312, 22.993], [6.466, 8.09, 17.195], [0.633, 7.39, 15.4], [5.085, 6.888, 24.805], [4.145, 5.107, 17.486], [6.834, 9.284, 22.797], [10.334, 4.035, 22.799], [4.696, 6.002, 13.535], [6.628, 9.175, 20.708], [0.458, 0.552, 17.09], [6.836, 8.033, 24.38], [8.226, 2.747, 19.671], [9.042, 0.029, 17.435], [5.081, 4.079, 24.754], [8.581, 4.08, 24.755], [2.54, 0.937, 16.84], [6.835, 1.311, 22.994], [0.226, 4.209, 18.593], [8.587, 6.888, 24.806], [5.085, 0.198, 23.28], [7.716, 7.699, 19.832], [1.433, 10.45, 21.152], [3.334, 4.034, 22.796], [8.788, 0.81, 19.449], [6.719, 3.999, 20.468], [1.584, 0.198, 23.278], [2.983, 4.292, 19.023], [5.084, 5.448, 23.281], [5.084, 9.328, 24.754], [8.583, 0.199, 23.28], [6.834, 4.033, 22.798], [5.156, 0.084, 21.214], [3.392, 9.889, 20.57], [1.583, 9.329, 24.752], [9.795, 7.209, 17.7], [8.5, 5.115, 21.185], [3.335, 9.283, 22.796], [10.335, 2.784, 24.381], [3.636, 6.601, 20.402], [1.584, 5.449, 23.281], [1.584, 6.888, 24.806], [3.948, 9.806, 18.544], [0.384, 10.003, 15.312], [4.443, 9.621, 15.908], [1.242, 2.836, 20.873], [10.102, 8.671, 14.72], [1.932, 6.125, 17.643], [2.731, 8.055, 13.683], [5.362, 3.927, 16.064], [6.073, 3.931, 14.658], [4.782, 3.452, 12.711], [8.697, 8.564, 15.602], [4.366, 6.727, 16.096], [1.379, 1.388, 20.199], [0.295, 1.242, 18.989], [1.018, 3.14, 14.041], [9.238, 5.149, 15.934], [3.063, 6.537, 13.2], [4.474, 6.558, 18.678], [2.483, 3.972, 16.532], [1.667, 4.548, 18.039], [8.538, 6.335, 19.974], [7.584, 2.82, 16.957], [10.226, 2.119, 15.987], [3.179, 9.369, 12.836], [2.186, 8.111, 20.334], [5.327, 8.092, 16.0], [3.598, 3.356, 13.933], [9.785, 9.294, 19.432], [2.329, 3.915, 14.776], [4.022, 0.269, 17.198], [4.396, 4.197, 11.475], [0.87, 7.415, 17.142], [4.803, 8.181, 20.737], [1.29, 8.996, 17.518]]}, "structure_after_r2SCAN": {"cell_angstrom": [10.5, 10.5, 30.0], "elements": "O O Si O O O O O O O Si O O O Si Si O O Si Si O O Si Si O O Si O Si Si O Si Si Si Si Si O Si Si O Si O Si O O O O O Si O O O O O O Si O O O O O O O Si O O Si O O O O O Hf O O Hf O O O O O Hf Hf Hf O Hf O O O O Hf O O O Hf O O Hf Hf O O O O O O O Hf O O O Hf Hf Hf O O O O O O O O Hf O O O Hf Hf Hf O Hf O Hf O O Hf O O O O Hf Hf Hf O O O O O V O O O Be Be O O Be O O O V O O Be Be O O Be O V O O V V O V O O", "tags": "010111010010110100001001011111000111000000000101000011110111110111111000211212212211112222212211112211211212211121122121221121121222211211221221111111111111111111111111111111111", "positions_angstrom": [[8.918, 8.432, 8.373], [6.218, 3.337, 13.484], [9.775, 1.052, 7.139], [8.156, 10.267, 10.103], [8.828, 7.577, 10.788], [5.826, 0.404, 11.046], [4.837, 8.443, 7.971], [6.983, 6.753, 12.273], [6.283, 1.078, 8.587], [0.777, 1.049, 6.552], [6.311, 3.165, 17.333], [5.702, 6.305, 5.542], [0.418, 0.353, 11.06], [4.701, 6.364, 9.89], [7.134, 6.383, 6.415], [0.647, 10.636, 12.647], [3.78, 4.45, 5.288], [2.109, 9.531, 5.427], [1.842, 8.138, 6.268], [5.511, 2.351, 7.941], [6.477, 8.048, 14.556], [2.535, 3.349, 7.241], [4.111, 5.93, 5.938], [8.71, 3.516, 10.439], [6.579, 3.515, 7.718], [10.306, 1.312, 13.445], [0.339, 1.536, 9.983], [9.325, 6.267, 13.297], [6.381, 6.66, 13.729], [8.068, 8.666, 9.787], [4.159, 5.885, 7.562], [8.142, 3.76, 7.44], [2.794, 3.078, 8.81], [10.338, 2.557, 14.456], [8.9, 5.193, 14.476], [8.5, 6.38, 11.836], [8.94, 2.442, 6.84], [2.239, 0.499, 6.125], [9.228, 8.556, 6.782], [8.087, 7.658, 6.013], [5.133, 6.892, 8.405], [8.111, 5.044, 6.415], [3.501, 2.99, 5.977], [4.367, 2.756, 9.01], [4.866, 2.257, 6.467], [10.153, 2.832, 10.69], [2.849, 6.98, 5.619], [2.276, 5.717, 14.312], [3.508, 9.333, 8.3], [3.264, 0.193, 7.406], [6.653, 6.576, 7.957], [2.259, 8.384, 7.837], [6.403, 8.516, 10.066], [7.223, 5.474, 14.573], [9.167, 3.637, 14.09], [5.17, 9.435, 10.788], [0.204, 7.961, 6.325], [2.642, 4.501, 9.63], [7.575, 2.358, 10.586], [2.805, 6.298, 11.599], [4.547, 8.923, 12.167], [2.226, 10.552, 12.874], [8.663, 4.085, 8.951], [7.004, 0.932, 10.076], [3.817, 9.659, 9.843], [8.543, 4.854, 11.328], [3.707, 5.262, 10.6], [1.798, 1.976, 9.425], [10.338, 9.247, 13.107], [9.102, 10.183, 6.53], [2.8, 1.732, 5.194], [9.939, 0.973, 8.759], [10.619, 8.292, 24.487], [7.43, 10.363, 19.088], [5.554, 3.012, 20.976], [7.118, 3.045, 24.489], [2.107, 5.647, 21.27], [1.872, 4.338, 24.861], [3.619, 1.569, 23.1], [5.321, 5.582, 21.236], [10.617, 9.544, 22.903], [3.619, 3.043, 24.487], [3.616, 3.451, 20.839], [0.551, 8.704, 20.929], [8.652, 0.287, 21.318], [9.203, 4.441, 17.736], [8.869, 1.899, 24.913], [3.619, 6.82, 23.101], [7.12, 6.819, 23.101], [8.867, 9.588, 24.861], [8.869, 5.707, 23.388], [8.232, 5.568, 18.914], [10.62, 6.822, 23.097], [1.868, 1.897, 24.911], [8.622, 8.926, 18.054], [5.909, 4.139, 18.587], [3.292, 1.628, 20.037], [0.35, 4.775, 20.766], [3.619, 8.294, 24.488], [5.368, 1.897, 24.913], [10.437, 6.876, 20.362], [5.574, 1.716, 17.403], [10.618, 1.571, 23.101], [6.756, 8.3, 17.275], [0.888, 7.598, 15.512], [5.369, 7.147, 24.913], [4.418, 5.319, 17.587], [7.118, 9.543, 22.905], [10.618, 4.294, 22.907], [4.847, 6.181, 13.617], [6.913, 9.436, 20.816], [0.754, 0.764, 17.196], [7.12, 8.292, 24.488], [8.534, 3.011, 19.808], [9.338, 0.271, 17.536], [5.365, 4.338, 24.862], [8.865, 4.339, 24.863], [2.846, 1.169, 16.942], [7.119, 1.57, 23.101], [0.497, 4.466, 18.686], [8.871, 7.147, 24.913], [5.369, 0.457, 23.388], [8.006, 7.951, 19.956], [1.709, 10.71, 21.258], [3.618, 4.294, 22.903], [9.076, 1.06, 19.548], [6.992, 4.246, 20.595], [1.868, 0.458, 23.386], [3.248, 4.51, 19.108], [5.368, 5.708, 23.389], [5.368, 9.588, 24.861], [8.867, 0.458, 23.388], [7.118, 4.292, 22.905], [5.442, 0.339, 21.319], [3.677, 10.149, 20.68], [1.867, 9.588, 24.859], [10.071, 7.421, 17.814], [8.777, 5.386, 21.292], [3.619, 9.542, 22.904], [10.619, 3.043, 24.489], [3.918, 6.863, 20.498], [1.868, 5.708, 23.389], [1.868, 7.147, 24.913], [4.24, 10.05, 18.65], [0.667, 10.221, 15.399], [4.745, 9.827, 15.998], [1.514, 3.086, 20.973], [10.359, 8.888, 14.849], [2.213, 6.366, 17.757], [2.774, 8.188, 13.699], [5.625, 4.094, 16.157], [6.275, 4.072, 14.721], [4.962, 3.592, 12.784], [8.969, 8.796, 15.759], [4.654, 6.934, 16.193], [1.666, 1.639, 20.3], [0.591, 1.486, 19.085], [1.239, 3.309, 14.058], [9.45, 5.382, 15.969], [3.21, 6.683, 13.226], [4.755, 6.765, 18.771], [2.704, 4.212, 16.617], [1.94, 4.788, 18.141], [8.825, 6.592, 20.087], [7.884, 3.066, 17.093], [10.522, 2.302, 16.053], [3.251, 9.452, 12.823], [2.466, 8.369, 20.443], [5.623, 8.291, 16.073], [3.827, 3.529, 14.087], [10.074, 9.542, 19.534], [2.525, 4.073, 14.874], [4.328, 0.482, 17.284], [4.456, 4.234, 11.535], [1.142, 7.64, 17.251], [5.086, 8.44, 20.818], [1.573, 9.225, 17.614]]}, "run_times": ["melt and quench of 2 cells with the learned potential PET-MAD, 64 runs (177 atoms): 2,160 to 5,797 s each on 4 vCPUs (AMD EPYC, Intel Xeon).", "r²SCAN relaxation, 128 runs (177 atoms): 133 to 955 s each on 16 vCPUs (AMD EPYC, Intel Xeon).", "HSE06 single point, 4 runs (177 atoms): 702 to 1,275 s each on 16 vCPUs (AMD EPYC, Intel Xeon)."]}